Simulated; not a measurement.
{"formula": "Cs3Pr2ScSe6", "space_group": "C2/m", "property": "refractive index and optical absorption", "method": {"name": "r²SCAN+rVV10 by independent particles, moved to HSE06's gap, without excitons, local fields, phonons or spin–orbit coupling", "program": "our DFT code", "known_error": "We have no test with 4f electrons held in the core, and in our tests on 54 other crystals with direct gaps over 1.2 eV, it missed the refractive index measured below the gap by 3% on average."}, "notes": ["The 4f electrons of Pr are held in the core, so every transition from or to them is missing, and the real crystal can absorb light below these onsets.", "The onsets share the error of HSE06's gap. In our tests on six semiconductors with 4f electrons in the core, HSE06's gap was narrower than the measured one, mostly an edge of absorption, by 0.35 eV on average and by up to 0.6.", "Coordinates of k are in the reciprocal axes of the conventional cell.", "The remaining notes are on the crystal's structure and ground state.", "Pr is calculated as trivalent, with its 4f electrons held in the core, so their moment and levels are left out. Its PAW file is pslibrary's, regenerated with an added f projector that was set by agreement with VASP.", "The gap in r²SCAN+rVV10 is typically 20 to 30% too narrow, by our tests."], "caution": "Some of these results are doubtful; see the notes after them.", "structure": {"cell": {"a": 7.389, "b": 12.795, "c": 8.672, "beta": 106.53}, "sites": [["Cs", "2a", 0, 0, 0], ["Cs", "4g", 0, 0.3278, 0], ["Pr", "4h", 0, 0.1662, 0.5], ["Sc", "2d", 0, 0.5, 0.5], ["Se", "4i", 0.2514, 0, 0.69], ["Se", "8j", 0.2183, 0.3441, 0.6871]], "relaxed_in": "r²SCAN+rVV10", "starting_structure": "a calculated one from the Alexandria database"}, "values": {"refractive_index_at_long_wavelengths": 2.33, "electronic_permittivity": 5.43, "refractive_index_at_589_nm": 2.51, "refractive_index_at_589_nm_by_polarisation": {"perpendicular to the ab plane": 2.41, "along b": 2.56, "along a": 2.56}, "birefringence_at_long_wavelengths": 0.102, "birefringence_at_589_nm": 0.154, "abbe_number": null, "onset_of_direct_absorption_at_1_per_μm_eV": 3.05, "onset_above_band_gap_eV": 0.6, "onset_of_direct_absorption_at_10_per_μm_eV": 3.17, "direct_absorption_at_589_nm_per_μm": 0, "efficiency_of_an_ideal_solar_cell_0.5_μm_thick_by_direct_absorption_percent": 3.6}, "ground_state": {"method": "r²SCAN+rVV10", "program": "our DFT code", "energy_above_hull_meV_per_atom": 21, "magnetic_order_without_4f_moments": "none"}, "notes_on_the_results": {"notes": ["Every transition is moved up by 0.55 eV, which makes the least direct gap 2.84 eV, as in HSE06. The band gap in HSE06 is 2.44 eV, and without phonons nothing is absorbed between the two.", "The transition across r²SCAN+rVV10's least direct gap, at a point near k = (0.49, 0.35, −0.48), is weak: its Kane energy 2|p|²/m is 0.01 eV, as a mean over polarisations. The first transition at that point whose mean Kane energy is 1 eV or more lies 0.29 eV higher.", "The polarisations' onsets lie close together: their spread, from where one reaches 1 per μm to where all do, is 0.04 eV.", "Up to 10 eV, the mean ε₂, smoothed by 0.1 eV, has peaks of 7.4 at 3.6 eV and 8.5 at 6.8 eV.", "The mean index rises by 0.1844 from 656 to 486 nm, for an Abbe number of 8.2, which doesn't count, since with phonons the crystal would absorb some of that light across its indirect gap.", "Sunlight (AM1.5G) offers 6.9 mA/cm² above the band gap of 2.44 eV, of which a film 500 nm thick on a mirror, with no reflection at its front, absorbs 1.8 by direct transitions. With only the radiative loss of a perfect absorber with that gap, a film's efficiency would be 3.6%. With so indirect a gap a real film also absorbs with a phonon's help, as silicon does, and could be far more efficient."]}, "run_times": {"this_property": ["Our DFT code, HSE06 single point with band energies (12 atoms, 3×3×3 k-mesh, bands at 6 k-points): 2.4 min on 16 vCPUs (AMD EPYC).", "Our DFT code, r²SCAN+rVV10 single point with independent-particle optics (12 atoms, 48 k-points, 161 bands, k·p interpolation between the k-points): 1.9 min on 4 vCPUs (Intel Xeon).", "Our DFT code, r²SCAN+rVV10 single point with independent-particle optics (12 atoms, 48 k-points, 1 k-point for the optics, 39 empty bands): 53 s on 4 vCPUs (Intel Xeon).", "Together these used 50 vCPU-minutes."]}}